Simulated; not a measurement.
{"material": "amorphous Si₅₉Na₃₃B₈ oxide", "nominal_atomic_percent": {"B": 3.25, "Na": 13.39, "O": 59.43, "Si": 23.94}, "how_its_cells_were_made": "The learned potential PET-MAD-S 1.6 cooled 6 melts of about 99 atoms (starting temperature 4100 to 4300 K) at 110 to 120 K/ps, with its pressure corrected to DFT's, to 45% of their starting temperature, and then to 300 K in a few ps. VASP, in r²SCAN+rVV10 without spin, then relaxed each glass's atoms and volume at 0 K. Springs kept the hot anions from pairing. So fast a quench leaves more disorder than a real glass has, and the composition may really crystallise or unmix.", "caution": "Some of these results are doubtful; see the notes after them.", "cell": "Number 1 of 6. One cell's values scatter about the glass's.", "atoms_in_the_cell": {"B": 3, "Na": 13, "O": 59, "Si": 24}, "structure": {"method": "A learned potential's quench, last relaxed in r²SCAN+rVV10 by our DFT code.", "cubic_cell_side_angstrom": 10.995, "positions_angstrom": {"B": [[1.47, 3.16, 0.83], [3.1, 8.71, 9.87], [2.04, 8.26, 5.1]], "Na": [[7.96, 8.97, 0.3], [6.18, 7.68, 8.11], [3.01, 6.53, 1.51], [0.9, 6.85, 7.87], [5.68, 7.15, 4.04], [0.47, 8.99, 0.33], [5.4, 9.56, 2.45], [10.91, 4.16, 5.9], [9.3, 1.51, 5.49], [1.45, 0.65, 9.71], [7.92, 5.02, 7.06], [0.23, 5.15, 2.47], [10.25, 0.79, 0.68]], "O": [[9.03, 4.64, 10.64], [4.78, 2.85, 4.27], [9.82, 2.29, 9.67], [7.05, 10.21, 6.07], [4.96, 0.75, 5.85], [6.6, 7.59, 10.27], [0.35, 4.53, 9.45], [2.13, 7.94, 9.92], [4.52, 5.95, 10.62], [7.91, 2.83, 1.19], [8.96, 0.71, 2.59], [7.66, 9.4, 2.52], [8.1, 2.87, 3.82], [0.92, 7.41, 1.92], [2.04, 8.72, 6.44], [6.36, 1.23, 2.57], [8.96, 3.12, 7.24], [10.33, 9.45, 2.46], [4.87, 3.23, 6.8], [5.11, 3.44, 9.7], [4.96, 9.61, 7.32], [0.17, 2.31, 4.69], [1.09, 8.77, 4.3], [5.19, 5.52, 8.1], [2.91, 7.3, 4.71], [8.75, 4.97, 2.29], [0.37, 9.94, 8.17], [4.04, 9.59, 9.74], [1.91, 2.65, 10.41], [10.96, 3.2, 0.79], [8.11, 7.77, 5.44], [6.38, 4.74, 3.27], [6.05, 5.53, 5.74], [3.38, 5.2, 6.1], [7.28, 2.01, 9.04], [4.99, 9.3, 4.61], [10.2, 6.41, 6.5], [8.64, 5.26, 4.84], [1.92, 4.61, 0.62], [1.96, 0.55, 3.58], [9.25, 0.59, 7.87], [1.27, 5.2, 4.43], [5.27, 7.35, 1.68], [4.8, 3.26, 1.77], [9.19, 10.12, 4.73], [5.72, 1.37, 0.1], [1.46, 0.04, 0.9], [3.8, 5.2, 3.45], [2.69, 10.84, 7.9], [2.92, 4.79, 9.0], [2.69, 2.08, 5.66], [1.99, 2.48, 1.9], [3.9, 0.67, 1.84], [9.04, 9.14, 7.37], [9.58, 9.96, 10.02], [0.96, 0.16, 5.93], [4.89, 0.93, 8.74], [10.07, 7.19, 3.82], [6.73, 5.28, 0.6]], "Si": [[4.9, 4.04, 3.2], [5.85, 6.69, 0.36], [1.4, 1.37, 4.87], [7.84, 1.88, 2.53], [5.78, 1.98, 9.61], [1.85, 4.22, 10.03], [4.5, 4.9, 9.42], [9.38, 6.71, 5.2], [5.44, 10.19, 5.79], [1.49, 10.15, 7.01], [4.9, 4.88, 6.58], [2.25, 0.87, 2.01], [4.29, 2.2, 5.67], [9.74, 10.14, 8.45], [8.03, 4.46, 0.91], [4.21, 10.55, 8.36], [5.13, 1.68, 1.58], [10.28, 3.67, 10.37], [0.18, 8.16, 3.08], [8.94, 10.08, 3.08], [8.78, 2.07, 8.39], [7.93, 4.49, 3.64], [8.36, 9.31, 5.89], [2.73, 5.66, 4.66]]}}, "density": {"method": "The volume that VASP's r²SCAN+rVV10 gave after the learned potential's quench.", "known_error": "It was 4% from the measured density (root mean square) in 45 oxide glasses and dense films.", "g_per_cm3": 2.44}, "thermal_conductivity": {"method": "Calculated by the harmonic theory of Allen and Feldman, in r²SCAN+rVV10 without spin, by our plane-wave PAW DFT code. That relaxed the cell's atoms again at its volume, to 0.003 eV/Å, and found its force constants by perturbation theory, at 500 eV and Γ. They were interpolated to 4×4×4 wavevectors, with the long-ranged forces of the Born charges. A mode's diffusivity sums its couplings to the others by the heat flux, and we gave that sum's delta function a Gaussian's standard deviation of 1.3 meV, which is four spacings of the lower half of the modes. The modes have Bose–Einstein statistics, and the structure is frozen at every temperature. Anharmonicity, the long free paths of sound waves, any electrons' heat and a film's interfaces are left out.", "known_error": "It usually reads low, and it failed its check on films. For about 55 bulk oxide glasses at room temperature, it gave a median 0.8 of the measured value, and 0.65 to 1.1 for eight in ten. About a quarter of those were measured as diffusivities, which we multiplied by our own heat capacities. For 19 oxide and nitride films the median was 0.8 too, but that range was 0.5 to 1.6, and it predicted the changes between one laboratory's films no better than assuming none. In–Zn and In–Ga–Zn oxides read 0.45 to 0.75, and no oxide of Hf or Zr could be checked. Other temperatures are nearly unchecked, and the cold values can be much lower still, as Si₃N₄'s was at 100 K.", "cautions": ["Some of these results are doubtful; see the notes after them."], "at_300_k_w_per_m_k": 0.786, "along_x_y_and_z_at_300_k_w_per_m_k": [0.92, 0.683, 0.754], "by_temperature_w_per_m_k": {"100 K": 0.431, "150 K": 0.572, "200 K": 0.667, "250 K": 0.735, "300 K": 0.786, "400 K": 0.856, "500 K": 0.901, "600 K": 0.93}, "notes_on_the_results": {"cautions": ["In this cell, some interpolated modes away from Γ are imaginary, and are left out."]}}, "dielectric_response": {"method": "Perturbation theory in r²SCAN+rVV10 by our DFT code, on a shifted 2×2×2 mesh, with the ions' part from the harmonic modes at Γ. One soft mode can dominate that part in a cell.", "known_error": "These weren't themselves checked against measurements. In 356 oxide cells both constants were a median 2% above those of a method in VASP, whose static constant erred by about 25% against measured oxides. That one was 1.6 to 1.8 times too high for five of nine films with much La or Zr, and only 0.4 to 0.6 of the four highest measured constants, those of Nb₂O₅, SrTa₂O₆, LaLuO₃ and a bismuth borate.", "electronic_dielectric_constant": 2.29, "static_dielectric_constant": 6.1, "mean_born_charges_e": {"B": 1.99, "Na": 1.09, "O": -1.59, "Si": 3.08}}, "notes_on_the_results": {"caution": ["In this cell, as last relaxed in r²SCAN+rVV10 by our DFT code, boron has only two neighbours within 2 Å at 1 of 3 sites. The learned potential's fast quench often leaves such atoms, which a real glass needn't have. In r²SCAN+rVV10, cells with them typically have a harmonic mode at 1,800 to 2,100 cm⁻¹, which cells without them lack."]}, "run_times": ["r²SCAN+rVV10 relaxation, perturbation theory with a field and Allen–Feldman sums in our DFT code (99 atoms): 390 s on 16 vCPUs (AMD EPYC)."]}